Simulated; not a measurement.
{"formula": "LiTl3U3Se8", "space_group": "R-3m", "property": "Bader charges", "method": {"name": "r²SCAN+rVV10, with Bader's analysis of the density", "program": "our DFT code", "known_error": "In our tests on over 100 crystals, our DFT code's and VASP's mean charges of an element differed by 0.01 e in the median, and by about 0.3 e at most, in perchlorates, where our DFT code's match a calculation with all the electrons."}, "notes": ["A Bader charge is not an oxidation state: in a salt it's usually smaller, and in an alloy it also counts how the atoms share the space.", "Our own script averages the atoms' charges, and gives any maximum of the density on a bond between two like atoms of a non-metal or metalloid to those atoms.", "The values leave out spin–orbit coupling.", "The remaining notes are on the crystal's structure and ground state.", "A partly filled 5f shell has several states in r²SCAN, and a calculation can end in one that is up to 0.1 eV per atom above the lowest, with another gap and another ranking of the magnetic orders.", "The ground state's moments on uranium are the spins alone, without the orbital moments that spin–orbit coupling brings. The real moments on uranium, and their order, may be quite different, or they may vanish.", "r²SCAN puts the filled 5f levels of uranium too high and the empty ones too low, so the real gap may be much wider than r²SCAN's.", "With spin–orbit coupling a gap in r²SCAN+rVV10 is usually too narrow, so it needn't be nearer the real one than the gap without.", "r²SCAN+rVV10 can choose the wrong magnetic order, or give one to a crystal that really has none."], "caution": "The crystal's structure or ground state is in some doubt; see the notes after the results.", "values": {"mean_charges_e": {"Li": 0.91, "Tl": 0.59, "U": 1.94, "Se": -1.06}, "mean_basin_volumes_Å3": {"Li": 4.2, "Tl": 31.7, "U": 20.8, "Se": 35.3}}, "structure": {"cell": {"a": 8.264, "c": 22.834}, "sites": [["Li", "3a", 0, 0, 0], ["Tl", "9d", 0.5, 0, 0.5], ["U", "9e", 0.5, 0, 0], ["Se", "6c", 0, 0, 0.2631], ["Se", "18h", 0.1621, 0.8379, 0.5994]], "relaxed_in": "r²SCAN+rVV10", "starting_structure": "a calculated one from the Alexandria database"}, "ground_state": {"method": "r²SCAN+rVV10", "program": "our DFT code", "energy_above_hull_meV_per_atom": 41, "magnetic_order": "antiferromagnetic"}, "notes_on_the_results": {"notes": ["The remaining notes are on the crystal's structure and ground state.", "The ground state's band edges weren't searched for again with spin–orbit coupling, so its gap with that may be too wide."]}, "run_times": {"this_property": ["Our DFT code, r²SCAN+rVV10 single point with Bader charges (30 atoms, 49 k-points, spin-polarised): 3.3 min on 16 vCPUs (Intel Xeon)."]}}